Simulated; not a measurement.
{"molecule": "InFI2", "what": "The cross section and rate for the ionisation of fluorodiiodoindium by electrons, with its polarisability, in the gas", "formula": "FI2In", "about": "Each species is calculated as one molecule in vacuum, in its lowest form found. Molecules are chosen to fill series, and some have never been made.", "series": ["The ions of MFI2, in the gas", "The ions of InI2X, in the gas", "The ions of InFX2, in the gas", "The ions of InF₃₋ₙIₙ, in the gas", "The ions of InFIₙ, in the gas"], "method": {"structure": "The lowest form found of the neutral, a singlet, from starts that the learned potential OrbMol-v2 proposed. It was relaxed in ωB97X-D3(BJ), in PySCF.", "cross_section": "The binary-encounter-Bethe (BEB) model of Kim and Rudd (Phys. Rev. A 50, 3954), a formula with no fitted constant, on the binding and kinetic energies of Hartree–Fock orbitals from PySCF 2.15.1. Those are in def2-TZVP. The level with the largest share (64%) of the orbital that ωB97X-D3(BJ)'s ion lacks is moved to ωB97M-V's vertical ionisation energy, as is any that lies above that, and the others keep Hartree–Fock's energies, which are often too deep. The rates depend strongly on those levels, so they're rougher than the peak. It's the total over all the ions that a collision gives, but leaves out excitation followed by autoionisation. Orbitals of like energies are listed together. Atoms beyond Ne have that basis uncontracted, and SBKJC core potentials, after Huo and Kim (Chem. Phys. Lett. 319, 576). Ionisation from those cores is left out.", "on_G₀W₀'s_levels": "The same sum, on ωB97X-D3(BJ)'s orbitals in that basis, with their binding energies from PySCF's G₀W₀ (density-fitted, by analytic continuation), and with no level moved. Each estimates a band of the photoelectron spectrum, without spin–orbit coupling, though beyond about 20 eV a real band often breaks up into satellites. Levels that DFT puts deeper than 40 eV only keep DFT's energies, and are marked so. A level's make-up is Löwdin's, in the free atoms' orbitals.", "dipole_and_polarisability": "ωB97M-V without its VV10 term, in PySCF, with all electrons in x2c-TZVPPall and diffuse functions. The polarisability is the electronic part alone, from the dipole in small static fields."}, "checks_against_measurements": ["On 13 measured peak cross sections of main-group molecules (etchants, CO2 and halides of Si, Ga, Ge and Sn), BEB on Hartree–Fock's levels is off by a mean of 1.54 Å² (20.6%), and it misses the limits that were set beforehand (20% in values, 50% in their differences, and 85% of those with the right sign). Its mean signed error is -9.8%, and its largest is 3.71 Å². Its differences between related molecules are 38% off, and 10 of the 11 that are clearly not zero have the right sign. On those 13, BEB on G₀W₀'s levels is off by 22.7%, and misses the limits too. On 7 more (alcohols, oxides of nitrogen and C2H2), which are too few to judge, the two are off by 12.5% and 20.6%, or 16.1% and 19.5% with a rough value for SiMe4.", "The rates, and the cross sections away from the peak, aren't checked.", "On 240 measured photoelectron bands up to 20 eV, of 50 small closed-shell molecules with no metal (matched in order), G₀W₀ is off by a mean of 0.24 eV (1.6%) and at most 1.0 eV, which passes the limit of 3% that was set beforehand. On 58 measured first bands of closed shells, many with heavy atoms, G₀W₀ is off by a mean of 0.15 eV (1.3%) and at most 0.5 eV, which passes the limit of 3% that was set beforehand. Radicals' aren't checked.", "On 16 measured polarisabilities (of hydrides, halides, three metallocenes and OsO4), ωB97M-V is off by a mean of 0.31 Å³ (3.6%), which passes the limit of 6% that was set beforehand, as do its trends. It had no case like this one, so this counts as unchecked."], "vertical_ionisation_energy_eV": {"ωB97M-V": 10.02, "PBE0-D3(BJ)": 9.73, "r²SCAN-D4": 9.57, "B2GP-PLYP-D3(BJ)": 9.99, "CCSD(T)": 10.01}, "Hartree–Fock_orbitals_[binding_eV,kinetic_eV,electrons]": [[10.7, 14.2, 2, "moved to the ionisation energy"], [10.8, 13.7, 2], [10.9, 15.2, 2], [11.2, 13.0, 2], [11.8, 18.2, 2], [13.6, 25.5, 2], [16.1, 81.1, 4], [17.0, 68.8, 2], [24.6, 14.6, 4], [30.1, 120.9, 10], [41.0, 103.9, 2], [99.5, 89.6, 6], [146.8, 59.7, 2], [713.8, 1013.4, 2]], "BEB_cross_section_Å²": {"12 eV": 0.909, "15 eV": 3.28, "20 eV": 6.66, "30 eV": 10.6, "50 eV": 13.4, "70 eV": 13.8, "100 eV": 13.1, "200 eV": 10.2, "500 eV": 6.06, "1000 eV": 3.7}, "its_peak": {"eV": 66, "Å²": 13.8}, "BEB_rate_coefficient_for_Maxwellian_electrons_m³_per_s": {"kT = 2 eV": {"value": 4.9e-16, "with_the_methods'_highest_and_lowest_ionisation_energies": [4.9e-16, 5.5e-16]}, "kT = 3 eV": {"value": 3.9e-15, "with_the_methods'_highest_and_lowest_ionisation_energies": [3.9e-15, 4.2e-15]}, "kT = 5 eV": {"value": 2.4e-14, "with_the_methods'_highest_and_lowest_ionisation_energies": [2.4e-14, 2.5e-14]}, "kT = 10 eV": {"value": 1.1e-13, "with_the_methods'_highest_and_lowest_ionisation_energies": [1.1e-13, 1.1e-13]}}, "on_G₀W₀'s_levels": {"G₀W₀_levels_[binding_eV,kinetic_eV,electrons,make-up]": [[10.3, 14.3, 4, "99% I 5p"], [10.5, 17.5, 2, "92% I 5p"], [10.8, 14.3, 2, "89% I 5p"], [11.4, 24.9, 2, "80% I 5p"], [12.9, 43.1, 2, "45% I 5p, 36% F 2p"], [13.8, 78.3, 4, "90% F 2p"], [15.2, 50.9, 2, "48% F 2p, 24% In 5s"], [21.5, 19.1, 4, "80% I 5s"], [26.1, 117.7, 10, "96% In 4d"], [34.8, 104.6, 2, "89% F 2s"], [87.0, 89.8, 6, "100% In 4p", "DFT's"], [130.1, 60.4, 2, "100% In 4s", "DFT's"], [672.4, 1012.9, 2, "100% F 1s", "DFT's"]], "BEB_cross_section_Å²": {"12 eV": 1.11, "15 eV": 3.62, "20 eV": 7.19, "30 eV": 11.5, "50 eV": 14.6, "70 eV": 15.0, "100 eV": 14.3, "200 eV": 11.2, "500 eV": 6.66, "1000 eV": 4.07}, "its_peak": {"eV": 66, "Å²": 15.0}, "BEB_rate_coefficient_for_Maxwellian_electrons_m³_per_s": {"kT = 2 eV": 5.6e-16, "kT = 3 eV": 4.4e-15, "kT = 5 eV": 2.6e-14, "kT = 10 eV": 1.2e-13}, "agreement": "Its first level, at 10.29 eV, is within 1% of ωB97M-V's vertical ionisation energy without its spin–orbit shift. Its peak is 9% above that on Hartree–Fock's levels, and its rate at kT = 3 eV is 11% above theirs."}, "in_ωB97M-V": {"dipole_moment_D": 1.95, "mean_polarisability_Å³": 15.7}, "atoms_in_ωB97X-D3(BJ)_Å": "In 0.000 0.000 0.000; F 0.333 1.137 -1.534; I 1.963 -0.301 1.647; I -2.356 -1.041 0.152", "run_times": ["ωB97X-D3(BJ) relaxations of a neutral species, with its vibrations, and its single points in four functionals and with spin–orbit coupling, and its ions at that structure, its Hartree–Fock orbitals and its dipole in small fields, in PySCF (4 atoms): 264 s on 8 vCPUs (Intel Xeon).", "ωB97X-D3(BJ) single points of a neutral and its cation, with the neutral's Hartree–Fock orbitals and G0W0 levels, in PySCF (4 atoms): 47 s on 4 vCPUs (AMD EPYC)."]}